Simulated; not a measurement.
{"material": "TaNi₃ on BP(001)", "family": "metallic compounds on III–V and II–VI semiconductors", "design": {"semiconductor": "BP", "face": "(001)", "contact": "TaNi3"}, "name": "TaNi₃ on BP(001)", "semiconductor": "BP", "semiconductor_face": "(001)", "contact": "TaNi3", "contact_structure": "relaxed from COD 1522612", "contact_space_group": "I4/mmm", "spin": "none, so any magnetic order is left out", "terminating_element": null, "segregated_element": null, "method": "Periodic cells of alternating semiconductor and contact, each with two interfaces and its own orientation of the contact, which takes the strain. The learned potential PET-MAD chose each cell's endings and arrangement. Our DFT code then relaxed all but the semiconductor's middle in r²SCAN (PAW, 480 eV). A barrier joins r²SCAN's Fermi level to the bulk's HSE06 band edges through the electrostatic potential in that middle, with spin–orbit coupling in the valence edge. It and the interface energy are means of the cell's two interfaces. The interface energy is against the bulk semiconductor and the strained contact, whose strain energy is the learned potential's, at the chemical potentials given, which are in the middle of any range that is left free, and against the pure element for any added atoms. That with no reservoir has each cell at the potentials that favour it least, of those that the two crystals allow. A relaxation has settled once its forces are under 0.12 eV/Å and the next step promises under 0.03 eV, or once they are under 0.35 eV/Å and two steps have gained under 0.03 eV.", "check_against_measurements": {"summary": "This method failed its comparison with measurements on such contacts. Against 47 published barriers of cleanly laid contacts on III–V crystals, nearly all pure metals and two on an antimony-covered face, it was 0.30 eV off (root mean square), and 0.19 eV too low on average. The difference between two contacts on one crystal was 0.22 eV off, which is worse than the 0.17 eV of predicting none, though the difference between two semiconductors under one metal did beat that. These compounds, the ordered alloys and interface energies are unchecked. So these values are this method's, and aren't known to be a real contact's.", "properties": {}}, "notes": ["every interface is clean and at 0 K; the search lets the outer 3 to 4 Å of each crystal mix, which for a reactive metal can take up most or all of the contact, as that may be only 11 Å thick", "the search is short and can miss the lowest arrangement, and the barriers have no image lowering or band bending", "the k-mesh is shifted to leave out the zone's centre, so states at a band's very edge aren't sampled; a negative barrier means that the Fermi level lies in the band, and its size is rough", "VASP supplied the band edges' small steps from the k-mesh to the true extrema, and the spin–orbit shift"], "caution": "Some of these results are doubtful; see the notes after them.", "electron_barrier_eV": 1.16, "hole_barrier_eV": 0.79, "hse06_band_gap_eV": 1.95, "interface_energy_J_per_m2": 1.4, "interface_energy_with_no_reservoir_J_per_m2": 1.92, "values_are": "means over the cells", "cells_without_a_result": 0, "barrier_standard_error_eV": 0.1, "barrier_standard_error_is": "from the 0.14 eV by which such a contact's cells usually scatter", "chemical_potentials_against_the_elements_eV": {"B": -0.48, "P": -0.48, "Ta": -0.68, "Ni": -0.23}, "cells": [{"contact_face": "(001)", "contact_strains_percent": [-0.4, -0.4], "area_angstrom2": 51.3, "formula": "B45Ni44P50Ta12", "electron_barrier_eV": 1.25, "hole_barrier_eV": 0.69, "interface_energy_J_per_m2": 1.42, "k_mesh": [4, 4, 1], "largest_force_eV_per_angstrom": 0.099, "relaxation_settled": true, "thickest_mixed_layer_angstrom": 0.0, "contact_atoms": 56, "contact_atoms_over_3.6_angstrom_from_the_semiconductors": 38, "structure_from_the_learned_potential": {"lattice_angstrom": [[3.205, 6.409, 0.0], [-6.409, 3.205, 0.0], [3.338, 0.014, 35.041]], "species": ["Ni", "Ni", "Ni", "Ni", "Ta", "Ta", "Ta", "Ta", "Ni", "Ni", "Ni", "Ni", "Ni", "Ni", "Ni", "Ni", "P", "P", "P", "P", "P", "B", "B", "B", "B", "B", "P", "P", "P", "P", "P", "B", "B", "B", "B", "B", "P", "P", "P", "P", "P", "B", "B", "B", "B", "B", "P", "P", "P", "P", "P", "B", "B", "B", "B", "B", "P", "P", "P", "P", "P", "B", "B", "B", "B", "B", "P", "P", "P", "P", "P", "B", "B", "B", "B", "B", "P", "P", "P", "P", "P", "B", "B", "B", "B", "B", "P", "P", "P", "P", "P", "B", "B", "B", "B", "B", "P", "P", "P", "P", "P", "B", "B", "B", "B", "B", "P", "P", "P", "P", "P", "Ni", "Ni", "Ni", "Ni", "Ni", "Ni", "Ni", "Ni", "Ta", "Ta", "Ta", "Ta", "Ni", "Ni", "Ni", "Ni", "Ni", "Ni", "Ni", "Ni", "Ni", "Ni", "Ni", "Ni", "Ni", "Ni", "Ni", "Ni", "Ta", "Ta", "Ta", "Ta", "Ni", "Ni", "Ni", "Ni", "Ni", "Ni", "Ni", "Ni"], "cartesian_positions_angstrom": [[-0.819, 2.334, -13.904], [0.764, 5.497, -13.904], [-2.42, 7.167, -13.893], [-4.098, 3.902, -13.89], [-1.677, 4.746, -13.792], [0.004, 7.939, -13.783], [-4.807, 6.333, -13.729], [3.129, 6.347, -13.712], [-0.53, 6.163, -12.013], [-2.76, 3.415, -11.975], [-0.245, 3.669, -11.942], [-1.769, 8.374, -11.891], [-3.01, 5.94, -11.856], [-1.447, 1.257, -11.82], [-5.113, 4.569, -11.745], [1.832, 5.034, -11.745], [1.591, 3.204, -10.408], [-1.597, 2.852, -10.22], [-1.589, 6.821, -10.216], [-4.83, 3.126, -10.109], [1.63, 6.438, -10.104], [-3.215, 6.441, -9.159], [0.015, 3.178, -9.144], [-3.188, 3.164, -9.066], [-0.006, 6.455, -9.059], [-3.204, 9.609, -8.973], [-3.175, 4.822, -8.01], [-0.028, 4.798, -8.0], [0.03, 1.621, -7.919], [-3.235, 7.99, -7.916], [-3.196, 1.605, -7.884], [-1.602, 4.807, -6.83], [-4.772, 4.816, -6.819], [1.571, 4.798, -6.813], [-1.614, 8.001, -6.785], [-1.584, 1.613, -6.78], [-4.805, 3.21, -5.676], [1.603, 3.203, -5.673], [1.603, 6.404, -5.672], [-1.603, 3.215, -5.668], [-1.599, 6.399, -5.67], [0.002, 6.408, -4.533], [-3.206, 3.206, -4.533], [-3.204, 6.41, -4.535], [0.002, 0.001, -4.535], [0.002, 3.205, -4.534], [-3.205, 1.602, -3.399], [-3.205, 4.807, -3.399], [-3.205, 8.012, -3.399], [0.0, 1.602, -3.399], [0.0, 4.807, -3.399], [1.602, 4.807, -2.266], [-1.602, 1.602, -2.266], [-1.602, 4.807, -2.266], [-1.602, 8.012, -2.266], [-4.807, 4.807, -2.266], [1.602, 6.409, -1.133], [-1.602, 3.205, -1.133], [-1.602, 6.409, -1.133], [-4.807, 3.205, -1.133], [1.602, 3.205, -1.133], [-3.205, 6.409, 0.0], [0.0, 0.0, 0.0], [0.0, 3.205, 0.0], [0.0, 6.409, 0.0], [-3.205, 3.205, 0.0], [-3.205, 8.012, 1.133], [0.0, 1.602, 1.133], [0.0, 4.807, 1.133], [-3.205, 1.602, 1.133], [-3.205, 4.807, 1.133], [-1.602, 4.807, 2.266], [-1.602, 8.012, 2.266], [-4.807, 4.807, 2.266], [1.602, 4.807, 2.266], [-1.602, 1.602, 2.266], [-1.602, 6.409, 3.399], [-4.807, 3.205, 3.399], [1.602, 3.205, 3.399], [1.602, 6.409, 3.399], [-1.602, 3.205, 3.399], [-0.0, 3.204, 4.535], [0.001, 6.409, 4.533], [-3.205, 3.206, 4.536], [-3.205, 6.408, 4.533], [-0.0, 0.002, 4.534], [0.008, 4.808, 5.67], [-3.202, 1.601, 5.67], [-3.211, 4.808, 5.675], [-3.217, 8.009, 5.667], [0.0, 1.602, 5.673], [-1.614, 8.028, 6.779], [-1.594, 4.793, 6.785], [-1.596, 1.568, 6.811], [-4.817, 4.839, 6.819], [1.601, 4.804, 6.828], [-1.607, 6.416, 7.883], [-1.583, 3.171, 7.914], [-4.825, 3.231, 7.917], [1.609, 6.378, 7.996], [1.586, 3.231, 8.008], [-3.2, 3.202, 8.971], [-0.047, 6.397, 9.056], [-3.167, 6.423, 9.064], [-6.384, 3.215, 9.136], [-0.033, 3.19, 9.158], [-3.235, 1.624, 10.1], [-3.127, 4.78, 10.108], [-0.419, 4.815, 10.213], [-2.858, 8.016, 10.216], [-0.006, 1.581, 10.398], [-4.582, 4.475, 11.742], [-1.833, 1.822, 11.743], [-1.265, 8.157, 11.812], [0.465, 3.383, 11.841], [-1.973, 4.627, 11.895], [-3.419, 6.834, 11.96], [2.732, 6.152, 11.954], [0.244, 5.865, 12.013], [-3.134, 3.097, 13.712], [0.092, 1.592, 13.73], [-1.516, 6.405, 13.779], [1.67, 4.702, 13.788], [-3.878, 5.488, 13.879], [-0.751, 3.974, 13.883], [0.935, 7.147, 13.9], [-2.328, 8.781, 13.902], [-4.712, 3.948, 15.648], [-1.511, 2.345, 15.647], [-3.116, 7.142, 15.667], [0.089, 5.554, 15.666], [0.884, 3.132, 15.661], [-2.311, 4.736, 15.656], [2.508, 6.354, 15.667], [-0.705, 7.961, 15.659], [0.096, 1.544, 17.518], [-3.113, 3.143, 17.516], [1.692, 4.744, 17.516], [-1.507, 6.351, 17.515], [0.9, 7.152, 17.519], [-2.311, 8.752, 17.52], [-0.717, 3.945, 17.52], [-3.907, 5.542, 17.52], [2.505, 6.348, 19.373], [-0.705, 7.95, 19.39], [0.887, 3.144, 19.37], [-2.307, 4.742, 19.392], [-1.519, 2.34, 19.383], [-4.702, 3.939, 19.383], [0.082, 5.556, 19.378], [-3.104, 7.135, 19.374]]}, "structure_relaxed_in_r2scan": {"lattice_angstrom": [[3.205, 6.409, 0.0], [-6.409, 3.205, 0.0], [3.282, -0.025, 35.078]], "species": ["Ni", "Ni", "Ni", "Ni", "Ta", "Ta", "Ta", "Ta", "Ni", "Ni", "Ni", "Ni", "Ni", "Ni", "Ni", "Ni", "P", "P", "P", "P", "P", "B", "B", "B", "B", "B", "P", "P", "P", "P", "P", "B", "B", "B", "B", "B", "P", "P", "P", "P", "P", "B", "B", "B", "B", "B", "P", "P", "P", "P", "P", "B", "B", "B", "B", "B", "P", "P", "P", "P", "P", "B", "B", "B", "B", "B", "P", "P", "P", "P", "P", "B", "B", "B", "B", "B", "P", "P", "P", "P", "P", "B", "B", "B", "B", "B", "P", "P", "P", "P", "P", "B", "B", "B", "B", "B", "P", "P", "P", "P", "P", "B", "B", "B", "B", "B", "P", "P", "P", "P", "P", "Ni", "Ni", "Ni", "Ni", "Ni", "Ni", "Ni", "Ni", "Ta", "Ta", "Ta", "Ta", "Ni", "Ni", "Ni", "Ni", "Ni", "Ni", "Ni", "Ni", "Ni", "Ni", "Ni", "Ni", "Ni", "Ni", "Ni", "Ni", "Ta", "Ta", "Ta", "Ta", "Ni", "Ni", "Ni", "Ni", "Ni", "Ni", "Ni", "Ni"], "cartesian_positions_angstrom": [[-0.805, 2.364, -13.815], [0.801, 5.574, -13.832], [-2.422, 7.218, -13.818], [-4.05, 3.994, -13.829], [-1.624, 4.788, -13.864], [-0.012, 7.995, -13.83], [-4.818, 6.393, -13.784], [3.183, 6.39, -13.714], [-0.622, 6.246, -12.072], [-2.624, 3.342, -12.062], [-0.194, 3.833, -11.957], [-1.741, 8.435, -11.824], [-3.048, 5.764, -11.956], [-1.485, 1.165, -11.813], [-5.21, 4.634, -11.739], [1.965, 4.966, -11.741], [1.597, 3.2, -10.331], [-1.585, 2.877, -10.245], [-1.622, 6.728, -10.242], [-4.845, 3.255, -10.095], [1.637, 6.342, -10.09], [-3.22, 6.429, -9.131], [0.011, 3.175, -9.129], [-3.184, 3.188, -9.084], [-0.024, 6.419, -9.08], [-3.206, 9.609, -8.953], [-3.169, 4.816, -7.978], [-0.039, 4.791, -7.976], [0.016, 1.614, -7.901], [-3.222, 7.991, -7.901], [-3.205, 1.6, -7.92], [-1.604, 4.804, -6.806], [-4.779, 4.815, -6.81], [1.573, 4.795, -6.81], [-1.606, 7.996, -6.789], [-1.601, 1.614, -6.788], [-4.802, 3.205, -5.673], [1.602, 3.203, -5.667], [1.597, 6.406, -5.673], [-1.608, 3.209, -5.662], [-1.597, 6.402, -5.662], [0.002, 6.408, -4.53], [-3.207, 3.205, -4.53], [-3.204, 6.411, -4.532], [-0.0, -0.001, -4.54], [-0.001, 3.202, -4.533], [-3.205, 1.602, -3.399], [-3.205, 4.807, -3.399], [-3.205, 8.012, -3.399], [0.0, 1.602, -3.399], [0.0, 4.807, -3.399], [1.602, 4.807, -2.266], [-1.602, 1.602, -2.266], [-1.602, 4.807, -2.266], [-1.602, 8.012, -2.266], [-4.807, 4.807, -2.266], [1.602, 6.409, -1.133], [-1.602, 3.205, -1.133], [-1.602, 6.409, -1.133], [-4.807, 3.205, -1.133], [1.602, 3.205, -1.133], [-3.205, 6.409, 0.0], [0.0, 0.0, 0.0], [0.0, 3.205, 0.0], [0.0, 6.409, 0.0], [-3.205, 3.205, 0.0], [-3.205, 8.012, 1.133], [0.0, 1.602, 1.133], [0.0, 4.807, 1.133], [-3.205, 1.602, 1.133], [-3.205, 4.807, 1.133], [-1.602, 4.807, 2.266], [-1.602, 8.012, 2.266], [-4.807, 4.807, 2.266], [1.602, 4.807, 2.266], [-1.602, 1.602, 2.266], [-1.602, 6.409, 3.399], [-4.807, 3.205, 3.399], [1.602, 3.205, 3.399], [1.602, 6.409, 3.399], [-1.602, 3.205, 3.399], [-0.001, 3.203, 4.532], [0.002, 6.409, 4.529], [-3.203, 3.203, 4.538], [-3.204, 6.406, 4.529], [0.003, -0.003, 4.532], [0.011, 4.81, 5.66], [-3.198, 1.594, 5.67], [-3.201, 4.809, 5.671], [-3.206, 8.003, 5.66], [0.005, 1.6, 5.665], [-1.61, 8.009, 6.784], [-1.582, 4.8, 6.785], [-1.586, 1.57, 6.807], [-4.81, 4.831, 6.806], [1.609, 4.801, 6.803], [-1.594, 6.404, 7.915], [-1.576, 3.183, 7.897], [-4.812, 3.216, 7.896], [1.624, 6.366, 7.971], [1.6, 3.235, 7.973], [-3.193, 3.199, 8.948], [-0.003, 6.379, 9.073], [-3.182, 6.425, 9.08], [-6.372, 3.21, 9.122], [-0.012, 3.182, 9.126], [-3.126, 1.631, 10.082], [-3.247, 4.763, 10.091], [-0.305, 4.781, 10.235], [-2.864, 8.023, 10.237], [0.015, 1.588, 10.325], [-4.621, 4.378, 11.732], [-1.75, 1.94, 11.734], [-1.152, 8.117, 11.801], [0.665, 3.34, 11.943], [-2.009, 4.655, 11.815], [-3.318, 6.965, 12.047], [2.598, 6.194, 11.949], [0.189, 5.766, 12.066], [-3.154, 3.154, 13.704], [0.047, 1.573, 13.773], [-1.554, 6.379, 13.819], [1.654, 4.757, 13.854], [-3.956, 5.536, 13.816], [-0.78, 3.968, 13.807], [0.873, 7.181, 13.827], [-2.335, 8.79, 13.807], [-4.743, 3.96, 15.642], [-1.554, 2.368, 15.644], [-3.14, 7.166, 15.673], [0.048, 5.568, 15.672], [0.846, 3.15, 15.666], [-2.356, 4.751, 15.649], [2.474, 6.379, 15.668], [-0.736, 7.986, 15.649], [0.059, 1.559, 17.531], [-3.145, 3.162, 17.533], [1.662, 4.765, 17.533], [-1.543, 6.367, 17.536], [0.857, 7.176, 17.529], [-2.336, 8.773, 17.538], [-0.75, 3.96, 17.538], [-3.944, 5.557, 17.53], [2.466, 6.374, 19.394], [-0.734, 7.976, 19.424], [0.86, 3.152, 19.394], [-2.348, 4.755, 19.425], [-1.556, 2.369, 19.418], [-4.73, 3.953, 19.418], [0.049, 5.577, 19.4], [-3.132, 7.154, 19.4]]}}, {"contact_face": "(100)", "contact_strains_percent": [-0.4, -3.4], "area_angstrom2": 51.3, "formula": "B45Ni42P50Ta14", "electron_barrier_eV": 1.07, "hole_barrier_eV": 0.88, "interface_energy_J_per_m2": 1.37, "rough_electron_barriers_at_the_semiconductors_upper_and_lower_faces_from_the_field_in_its_middle_eV": [0.93, 1.2], "k_mesh": [4, 4, 1], "largest_force_eV_per_angstrom": 0.094, "relaxation_settled": true, "thickest_mixed_layer_angstrom": 0.0, "contact_atoms": 56, "contact_atoms_over_3.6_angstrom_from_the_semiconductors": 39, "structure_from_the_learned_potential": {"lattice_angstrom": [[3.205, 6.409, 0.0], [-6.409, 3.205, 0.0], [4.747, 1.535, 35.228]], "species": ["Ni", "Ni", "Ni", "Ni", "Ta", "Ni", "Ta", "Ni", "Ta", "Ni", "Ta", "Ni", "Ni", "Ni", "Ni", "Ni", "P", "P", "P", "P", "P", "B", "B", "B", "B", "B", "P", "P", "P", "P", "P", "B", "B", "B", "B", "B", "P", "P", "P", "P", "P", "B", "B", "B", "B", "B", "P", "P", "P", "P", "P", "B", "B", "B", "B", "B", "P", "P", "P", "P", "P", "B", "B", "B", "B", "B", "P", "P", "P", "P", "P", "B", "B", "B", "B", "B", "P", "P", "P", "P", "P", "B", "B", "B", "B", "B", "P", "P", "P", "P", "P", "B", "B", "B", "B", "B", "P", "P", "P", "P", "P", "B", "B", "B", "B", "B", "P", "P", "P", "P", "P", "Ni", "Ni", "Ni", "Ni", "Ta", "Ta", "Ni", "Ni", "Ta", "Ni", "Ni", "Ta", "Ni", "Ni", "Ni", "Ni", "Ni", "Ni", "Ni", "Ni", "Ni", "Ni", "Ta", "Ta", "Ni", "Ni", "Ni", "Ni", "Ni", "Ni", "Ta", "Ta", "Ni", "Ni", "Ni", "Ni", "Ni", "Ni", "Ta", "Ta"], "cartesian_positions_angstrom": [[-2.32, 2.497, -14.058], [-3.925, 7.323, -14.057], [-5.576, 4.056, -14.002], [-0.744, 5.614, -13.988], [-1.499, 8.046, -13.9], [1.62, 6.48, -13.887], [-3.188, 4.881, -13.877], [0.087, 3.232, -13.836], [1.15, 4.68, -12.077], [-2.928, 9.098, -12.072], [-1.077, 1.761, -12.068], [-2.752, 6.65, -12.045], [-3.576, 2.987, -12.029], [-0.22, 6.919, -11.982], [-1.421, 4.546, -11.877], [-4.95, 5.062, -11.841], [-4.841, 3.461, -10.289], [1.611, 6.419, -10.28], [-1.573, 6.119, -10.274], [1.583, 3.176, -10.145], [-1.577, 3.262, -10.145], [0.0, 6.386, -9.101], [-3.227, 3.238, -9.101], [0.008, 0.025, -9.097], [-3.183, 6.374, -9.094], [0.005, 3.209, -8.982], [-0.026, 8.013, -7.995], [-3.172, 8.011, -7.99], [-3.207, 4.805, -7.92], [-0.014, 1.594, -7.911], [0.023, 4.819, -7.909], [-1.598, 8.011, -6.819], [-1.627, 1.597, -6.814], [1.633, 4.811, -6.811], [-1.597, 4.808, -6.792], [-4.81, 4.805, -6.788], [-4.803, 3.198, -5.67], [1.608, 3.209, -5.67], [1.604, 6.409, -5.674], [-1.605, 3.198, -5.672], [-1.603, 6.413, -5.671], [0.002, 6.408, -4.536], [-3.204, 3.204, -4.532], [-3.202, 6.411, -4.531], [0.001, 0.002, -4.535], [0.001, 3.205, -4.536], [-3.205, 1.602, -3.399], [-3.205, 4.807, -3.399], [-3.205, 8.012, -3.399], [0.0, 1.602, -3.399], [0.0, 4.807, -3.399], [1.602, 4.807, -2.266], [-1.602, 1.602, -2.266], [-1.602, 4.807, -2.266], [-1.602, 8.012, -2.266], [-4.807, 4.807, -2.266], [1.602, 6.409, -1.133], [-1.602, 3.205, -1.133], [-1.602, 6.409, -1.133], [-4.807, 3.205, -1.133], [1.602, 3.205, -1.133], [-3.205, 6.409, 0.0], [0.0, 0.0, 0.0], [0.0, 3.205, 0.0], [0.0, 6.409, 0.0], [-3.205, 3.205, 0.0], [-3.205, 8.012, 1.133], [0.0, 1.602, 1.133], [0.0, 4.807, 1.133], [-3.205, 1.602, 1.133], [-3.205, 4.807, 1.133], [-1.602, 4.807, 2.266], [-1.602, 8.012, 2.266], [-4.807, 4.807, 2.266], [1.602, 4.807, 2.266], [-1.602, 1.602, 2.266], [-1.602, 6.409, 3.399], [-4.807, 3.205, 3.399], [1.602, 3.205, 3.399], [1.602, 6.409, 3.399], [-1.602, 3.205, 3.399], [-0.0, 3.205, 4.537], [-0.002, 6.408, 4.534], [-3.206, 3.207, 4.533], [-3.204, 6.406, 4.533], [0.002, 0.001, 4.535], [-0.008, 4.806, 5.676], [-3.216, 1.605, 5.662], [-3.208, 4.806, 5.674], [-3.196, 8.008, 5.662], [0.005, 1.603, 5.676], [1.616, 4.794, 6.778], [-1.619, 1.616, 6.778], [-1.604, 8.011, 6.817], [-1.619, 4.832, 6.824], [-4.796, 4.783, 6.825], [1.6, 6.409, 7.863], [-1.616, 3.218, 7.927], [-4.798, 6.395, 7.928], [-1.605, 6.442, 7.991], [-4.808, 3.171, 7.99], [-0.003, 3.204, 9.003], [0.05, 6.39, 9.043], [3.151, 6.427, 9.043], [-3.193, 3.17, 9.133], [-3.22, 6.443, 9.134], [-0.066, 1.634, 10.137], [0.055, 4.773, 10.138], [-2.812, 1.519, 10.232], [-3.602, 8.092, 10.232], [-3.209, 4.806, 10.307], [-5.037, 5.148, 11.779], [-1.383, 4.47, 11.78], [1.228, 4.626, 11.901], [-1.234, 1.782, 11.902], [-2.685, 6.589, 12.095], [-3.734, 3.024, 12.096], [-3.026, 9.136, 12.098], [-0.185, 6.893, 12.104], [-0.005, 3.2, 13.785], [-3.204, 4.803, 13.818], [-1.607, 8.009, 13.886], [1.602, 6.404, 13.913], [-5.577, 4.028, 13.959], [-0.832, 5.582, 13.959], [-2.396, 2.387, 14.017], [-4.022, 7.215, 14.019], [-0.0, 7.207, 15.768], [-1.591, 3.982, 15.747], [0.77, 4.804, 15.748], [-0.775, 1.598, 15.748], [-3.206, 8.807, 15.768], [-4.821, 5.622, 15.748], [-2.396, 6.381, 15.77], [-4.016, 3.223, 15.77], [-4.005, 7.204, 17.598], [-5.608, 4.003, 17.598], [-3.204, 4.801, 17.6], [-1.604, 8.007, 17.597], [-0.801, 5.602, 17.599], [-2.408, 2.398, 17.6], [-0.003, 3.199, 17.606], [1.602, 6.403, 17.592], [-1.6, 3.998, 19.429], [0.012, 7.207, 19.443], [-0.782, 1.58, 19.448], [0.781, 4.813, 19.446], [-4.805, 5.601, 19.432], [-3.221, 8.808, 19.439], [-4.031, 3.193, 19.436], [-2.386, 6.4, 19.434]]}, "structure_relaxed_in_r2scan": {"lattice_angstrom": [[3.205, 6.409, 0.0], [-6.409, 3.205, 0.0], [4.759, 1.527, 35.205]], "species": ["Ni", "Ni", "Ni", "Ni", "Ta", "Ni", "Ta", "Ni", "Ta", "Ni", "Ta", "Ni", "Ni", "Ni", "Ni", "Ni", "P", "P", "P", "P", "P", "B", "B", "B", "B", "B", "P", "P", "P", "P", "P", "B", "B", "B", "B", "B", "P", "P", "P", "P", "P", "B", "B", "B", "B", "B", "P", "P", "P", "P", "P", "B", "B", "B", "B", "B", "P", "P", "P", "P", "P", "B", "B", "B", "B", "B", "P", "P", "P", "P", "P", "B", "B", "B", "B", "B", "P", "P", "P", "P", "P", "B", "B", "B", "B", "B", "P", "P", "P", "P", "P", "B", "B", "B", "B", "B", "P", "P", "P", "P", "P", "B", "B", "B", "B", "B", "P", "P", "P", "P", "P", "Ni", "Ni", "Ni", "Ni", "Ta", "Ta", "Ni", "Ni", "Ta", "Ni", "Ni", "Ta", "Ni", "Ni", "Ni", "Ni", "Ni", "Ni", "Ni", "Ni", "Ni", "Ni", "Ta", "Ta", "Ni", "Ni", "Ni", "Ni", "Ni", "Ni", "Ta", "Ta", "Ni", "Ni", "Ni", "Ni", "Ni", "Ni", "Ta", "Ta"], "cartesian_positions_angstrom": [[-2.336, 2.51, -14.034], [-3.932, 7.338, -14.032], [-5.588, 4.061, -13.976], [-0.77, 5.608, -13.964], [-1.512, 8.05, -13.915], [1.604, 6.483, -13.884], [-3.215, 4.89, -13.868], [0.082, 3.235, -13.837], [1.136, 4.654, -12.06], [-2.965, 9.094, -12.088], [-1.091, 1.786, -12.059], [-2.716, 6.67, -12.065], [-3.627, 2.971, -12.049], [-0.192, 6.923, -12.017], [-1.438, 4.567, -11.836], [-4.962, 5.032, -11.798], [-4.832, 3.436, -10.276], [1.616, 6.414, -10.272], [-1.567, 6.156, -10.275], [1.574, 3.196, -10.128], [-1.558, 3.223, -10.129], [0.002, 6.386, -9.103], [-3.223, 3.237, -9.1], [0.012, 0.019, -9.096], [-3.175, 6.372, -9.096], [0.008, 3.208, -8.97], [-0.024, 8.01, -7.984], [-3.17, 8.01, -7.98], [-3.202, 4.805, -7.922], [-0.007, 1.592, -7.904], [0.02, 4.819, -7.904], [-1.597, 8.012, -6.816], [-1.623, 1.595, -6.812], [1.632, 4.814, -6.81], [-1.596, 4.812, -6.791], [-4.804, 4.804, -6.789], [-4.802, 3.201, -5.668], [1.61, 3.209, -5.669], [1.606, 6.41, -5.671], [-1.606, 3.202, -5.671], [-1.602, 6.414, -5.668], [0.003, 6.407, -4.535], [-3.204, 3.202, -4.532], [-3.202, 6.412, -4.532], [0.002, 0.002, -4.534], [0.001, 3.204, -4.537], [-3.205, 1.602, -3.399], [-3.205, 4.807, -3.399], [-3.205, 8.012, -3.399], [0.0, 1.602, -3.399], [0.0, 4.807, -3.399], [1.602, 4.807, -2.266], [-1.602, 1.602, -2.266], [-1.602, 4.807, -2.266], [-1.602, 8.012, -2.266], [-4.807, 4.807, -2.266], [1.602, 6.409, -1.133], [-1.602, 3.205, -1.133], [-1.602, 6.409, -1.133], [-4.807, 3.205, -1.133], [1.602, 3.205, -1.133], [-3.205, 6.409, 0.0], [0.0, 0.0, 0.0], [0.0, 3.205, 0.0], [0.0, 6.409, 0.0], [-3.205, 3.205, 0.0], [-3.205, 8.012, 1.133], [0.0, 1.602, 1.133], [0.0, 4.807, 1.133], [-3.205, 1.602, 1.133], [-3.205, 4.807, 1.133], [-1.602, 4.807, 2.266], [-1.602, 8.012, 2.266], [-4.807, 4.807, 2.266], [1.602, 4.807, 2.266], [-1.602, 1.602, 2.266], [-1.602, 6.409, 3.399], [-4.807, 3.205, 3.399], [1.602, 3.205, 3.399], [1.602, 6.409, 3.399], [-1.602, 3.205, 3.399], [-0.0, 3.204, 4.538], [-0.002, 6.407, 4.534], [-3.206, 3.206, 4.53], [-3.203, 6.406, 4.53], [0.002, 0.002, 4.534], [-0.003, 4.805, 5.676], [-3.213, 1.605, 5.656], [-3.204, 4.806, 5.669], [-3.196, 8.008, 5.656], [0.004, 1.604, 5.675], [1.622, 4.793, 6.778], [-1.621, 1.614, 6.778], [-1.602, 8.011, 6.805], [-1.617, 4.827, 6.821], [-4.791, 4.786, 6.82], [1.603, 6.408, 7.866], [-1.619, 3.213, 7.929], [-4.789, 6.399, 7.929], [-1.607, 6.443, 7.975], [-4.802, 3.17, 7.976], [0.0, 3.204, 8.992], [0.043, 6.383, 9.034], [3.162, 6.434, 9.034], [-3.198, 3.171, 9.148], [-3.211, 6.441, 9.148], [-0.012, 1.637, 10.125], [0.013, 4.771, 10.124], [-2.863, 1.497, 10.245], [-3.55, 8.115, 10.245], [-3.204, 4.806, 10.292], [-4.989, 5.142, 11.762], [-1.42, 4.468, 11.76], [1.194, 4.66, 11.878], [-1.196, 1.746, 11.875], [-2.657, 6.606, 12.126], [-3.755, 3.004, 12.124], [-3.04, 9.068, 12.161], [-0.166, 6.952, 12.163], [0.0, 3.201, 13.774], [-3.207, 4.805, 13.81], [-1.603, 8.009, 13.932], [1.601, 6.407, 13.928], [-5.576, 4.027, 13.96], [-0.835, 5.581, 13.959], [-2.382, 2.388, 14.005], [-4.028, 7.221, 14.007], [-0.002, 7.213, 15.776], [-1.592, 3.978, 15.742], [0.767, 4.802, 15.752], [-0.768, 1.602, 15.752], [-3.204, 8.804, 15.774], [-4.819, 5.63, 15.743], [-2.396, 6.377, 15.764], [-4.015, 3.23, 15.764], [-4.002, 7.202, 17.593], [-5.608, 4.004, 17.592], [-3.201, 4.802, 17.594], [-1.606, 8.01, 17.591], [-0.799, 5.608, 17.593], [-2.41, 2.404, 17.595], [-0.003, 3.202, 17.604], [1.605, 6.406, 17.583], [-1.61, 4.003, 19.418], [0.014, 7.213, 19.428], [-0.783, 1.576, 19.435], [0.781, 4.819, 19.434], [-4.796, 5.603, 19.417], [-3.223, 8.808, 19.427], [-4.035, 3.194, 19.434], [-2.38, 6.405, 19.43]]}}], "notes_on_the_results": {"notes": ["in cells 1 and 2 the two interfaces together are rich in the semiconductor's anions, as the search could choose among a face's endings and add atoms; a real contact with fewer to draw on could have another barrier", "the search could add or remove atoms at the chemical potentials given, as if from a reservoir, and the interface energy includes what that gained; had the two crystals been their only source, with pure elements left over, the same cells would give 1.92 J/m², or less if those elements reacted in turn"]}, "run_times": ["structure search with the learned potential PET-MAD, 2 runs (151 atoms): 848 to 1,016 s each on 16 vCPUs (AMD EPYC).", "r²SCAN relaxation in our DFT code, 2 runs (151 atoms): 143 to 190 s each on 16 vCPUs (AMD EPYC).", "r²SCAN single point in our DFT code (151 atoms): 789 s on 16 vCPUs (AMD EPYC).", "r²SCAN single point in our DFT code (151 atoms): 236 s on 16 vCPUs (AMD EPYC)."]}